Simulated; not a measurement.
{"defect": "a dangling bond on Si, backed by three O", "passivant": "B in place of the Si", "place": "4.3 Å into the amorphous SiO₂ from interface 2, strained Si₀.₇₅Ge₀.₂₅(110) under SiO₂", "stack": "SiO₂ on strained Si₀.₇₅Ge₀.₂₅(110)", "series": ["one dangling bond's passivants (at H127, a dangling bond on Si, backed by three O) in a stack of SiO₂ on strained Si₀.₇₅Ge₀.₂₅(110), by the passivant", "B in place of the Si on the dangling bonds in a stack of SiO₂ on strained Si₀.₇₅Ge₀.₂₅(110)", "B in place of the X (X is the site's own atom), at the dangling bond that H127 leaves in a stack of SiO₂ on Si(110), and in stacks of the same bonding, by the channel's share of Ge"], "model": "The clean cell has 231 atoms and is 10.9 × 11.5 Å in the plane. It repeats 19 Å of Si₀.₇₅Ge₀.₂₅ and 12 Å of amorphous SiO₂, with no vacuum. In the plane the Si₀.₇₅Ge₀.₂₅ has r²SCAN's lattice constant of Si (a = 5.444 Å). The alloy has its share of Ge in each plane, at random, but its atoms that bond to the film's anions are all Si, and so are those that bear H. Its band edges are those of a 16-atom cell, which in r²SCAN lay within 0.06 eV (about 10% of the gap) of the mean of six random 64-atom ones. The film is one small, fully bonded network of about 2.3 g/cm³, which stands in for the glass. The channel's atoms with one, two and three bonds to O number 10, 1 and 0 at interface 1, and 10, 0 and 0 at interface 2. The cell has the bonds of a model of SiO₂ on Si(110). That is one of 48 networks that were annealed by switching bonds under a model of springs, with six H atoms on chosen sorts of site. The learned potential PET-MAD relaxed the lowest, and r²SCAN chose among eight for a low energy, a clean gap, a small field in the channel and a usual density. The cell was aged until 47 anneals and pushes with PET-MAD proposed nothing that r²SCAN put 0.01 eV lower. r²SCAN then relaxed its atoms and its period. A real interface has many local structures, and this is only one.", "method": "Plane-wave PAW DFT in our DFT code, with waves that fade out about a cutoff of 510 eV and end at 561, the one k-point (¼, ¼, ¼) and 0.01 eV of Gaussian smearing. The meta-GGA r²SCAN and the screened hybrid HSE06 each relaxed all the atoms, at a fixed lattice. The learned potential PET-MAD, which knows no charge, relaxed 22 starts of the bare defect and 14 with the passivant, and proposed their forms. Rough neutral single points, and then the relaxed states' orbitals, suggested which charges could be stable with the Fermi level between about -1.6 and 2.5 eV on HSE06's scale below. No charge past ±4 was tried, nor past ±2 in a cell that differs from the clean one only by an O atom or an added H. r²SCAN relaxed the likeliest forms, and any that were built by rule, with the charge +1, 0 or −1 when bare and 0 or −2 with the passivant. HSE06 relaxed the lowest of them, and further starts. Each charge's lowest state was then solved again with a free spin and a search for lower electronic states. A charge counts only if it stays at the defect, and its periodic images are removed by this study's own solution of Komsa and Pasquarello's model for layered dielectrics. The single points are only of the charges that HSE06 holds. So small a cell can't show a shallow level. A layer's band edges are calculated apart, in the same functional on a k-mesh, and lined up by the potential at its inner atoms. They are the bulk material's, and lack a thin layer's confinement, though a monolayer's are those of the lone sheet. A crystal's have r²SCAN's shift from spin–orbit coupling, which nothing else has, and a glass's lie in the tails of its bands. No energy has vibrations or temperature.", "known_errors": "Against 10 measured activation energies of H₂'s reaction with dangling bonds and of the H's loss, with zero-point terms, HSE06 was 0.35 eV off on average (16% of their size). That missed our marks, but beat predicting no change between like cases. The others' mean misses were: HISS 0.36 eV (17%), r²SCAN 0.39 eV (18%). At the Si and Ge of a channel, its barriers counted from H₂ in the gas were on average 0.33 eV too low (21%), and its energies to free an H atom 0.48 eV too high (18%). Some of the measured barriers count from H₂ dissolved in the oxide, which could move that first error by 0.1 eV (6%) either way. Those are all in Si, SiGe, SiC or SiO₂, and no other material's, passivant's or step's energy was checked. r²SCAN's anharmonic X–H stretches were on average 2.6% from 12 measured ones, some of them on free surfaces. That failed our check, as it did no better between like cases than predicting no change. Against 10 measured levels of dangling bonds at Si and SiC under SiO₂, HSE06 was 0.58 eV off on average (28% of the gap). That failed our check, as it did no better between like cases than predicting no change. On Si its +1/0 levels were on average 0.31 eV too low (28%), and its 0/−1 levels 0.13 eV too high (12%). On SiC those of a C adatom over a second-layer C, which may not be the measured centre, were 2.01 eV too high (62%). Against 46 measured levels of main-group defects in bulk crystals, placed in the middle of such stacks' channels, HSE06 gave a value for 43, and was 0.13 eV off on average (7% of the gap). That missed our marks, but beat predicting no change between like cases. Against 24 measured levels of transition metals placed likewise, HSE06 was 0.18 eV off on average (13% of the gap). That passed our check. Against 9 measured levels in insulators, which are less surely assigned, HSE06 gave a value for 7, and was 0.54 eV off on average (8% of the insulator's calculated gap), mostly too low. That missed our marks, but beat predicting no change between like cases. Against 36 measured valence offsets at insulators, HSE06 was 0.73 eV off on average (36% of their size), mostly too low. That missed our marks, but beat predicting no change between like cases. HSE06's isotropic hyperfine couplings were a median of 22% from 9 measured ones. That missed our marks, but beat predicting no change between like cases. A 4×4 k-mesh moved r²SCAN's formation energies of seven defects by up to 0.03 eV (about 1%) in a stack on Si that is 12 Å wide, and a Si vacancy's by 0.18 eV (about 5%) in one of 11 Å. The search for forms had one round unless the method says two, and it can miss a lower one, above all in a glass. After one round, a harder search put some charge over 0.1 eV lower in r²SCAN in 18 of 70 random defects, by 0.55 eV on average (19% of those formation energies) and up to 1.3. After two, a third round did so in 8 of 50 others, by 0.47 eV on average (23% of those formation energies) and up to 1.0. A state with fewer than two unpaired electrons had our DFT code's light search for lower electronic states, and its standard one lowered none of 180 such states. In 139 defects, VASP's r²SCAN levels on the same structures differed by 0.02 eV on average (0.8% of the first layer's HSE06 gap). In 73 cases drawn at random, a wider search from another seed found a passivated form over 0.1 eV lower in r²SCAN for 21, by up to 3.44 eV (74% of its binding energy). In 69 cases, VASP's r²SCAN binding energy on the same structures differed by 0.03 eV on average (0.5%).", "notes": ["Bare: In r²SCAN the search found a lower electronic state for charge −1, whose energy is given without a relaxation of its own.", "Bare: The defect may have further levels in its own layer's wider gap, since a charge whose orbital lies in the bands of Si₀.₇₅Ge₀.₂₅ can't be kept on it here.", "Bare: At a level outside the gap of Si₀.₇₅Ge₀.₂₅, one of the two charges would in time give its carrier to those bands. It stays at the defect here, since this thin cell's gap is wider or its own atoms hold it.", "With the passivant: Other charges were tried only in r²SCAN, which gave none that HSE06 took up. This cell can't show a shallow level.", "With the passivant: The defect may have further levels in its own layer's wider gap, since a charge whose orbital lies in the bands of Si₀.₇₅Ge₀.₂₅ can't be kept on it here.", "Bare: In a separate study of the same states, a cell of twice the area moved HSE06's level +1/0 by -0.12 eV (13% of the gap). So the levels aren't converged to better than that."], "conventions": "Edges, levels and orbitals count from each functional's own valence edge of Si₀.₇₅Ge₀.₂₅, where that layer comes nearest to the bare defect. A built-in field makes that edge vary with depth, which moves any energy that changes the charge. A binding energy is what it takes to remove the passivant, and a reaction energy is negative where passivation gives energy off. A solid element has its r²SCAN structure, a dense k-mesh, and no spin unless it's Cr, Mn, Fe, Co or Ni. An energy at an edge or at mid-gap has the Fermi level there in Si₀.₇₅Ge₀.₂₅, and each defect in its lowest held charge. Atoms keep their numbers in the clean stack, added ones follow those, and z runs across the layers. Each near atom is at its periodic image nearest the defect, so a bond may cross the cell's edge. An IAO charge is an atom's charge in our DFT code's intrinsic atomic orbitals.", "band_edges_eV": {"HSE06": {"Si₀.₇₅Ge₀.₂₅": {"valence": 0.0, "conduction": 0.9}, "amorphous SiO₂": {"valence": -3.86, "conduction": 3.61}}, "HISS": {"Si₀.₇₅Ge₀.₂₅": {"valence": 0.0, "conduction": 1.16}, "amorphous SiO₂": {"valence": -4.38, "conduction": 4.16}}, "TASK": {"Si₀.₇₅Ge₀.₂₅": {"valence": 0.0, "conduction": 0.82}, "amorphous SiO₂": {"valence": -3.62, "conduction": 4.88}}, "r²SCAN": {"Si₀.₇₅Ge₀.₂₅": {"valence": 0.0, "conduction": 0.55}, "amorphous SiO₂": {"valence": -3.26, "conduction": 3.1}}, "G₀W₀ from HSE06, in the bulk crystal, on HSE06's scale, with no like correction to the defect's levels": {"known_error": "G₀W₀'s edges aren't shown to be better than the hybrids'. It has no vertex terms or vibrations, its gap of Si is 1.41 eV, or 26% over the 1.12 measured at room temperature, and a start from r²SCAN made seven crystals' gaps 6 to 15% narrower.", "Si₀.₇₅Ge₀.₂₅": {"valence": -0.55, "conduction": 0.61}}}, "reaction_energy_at_mid-gap_eV": {"exchanging atoms with α-rhombohedral B and Si": {"HSE06": -1.68, "HISS": -1.53, "r²SCAN": -1.59}}, "effect on the gap of Si₀.₇₅Ge₀.₂₅": {"bare, it has a deep level in the gap; with the passivant, it is neutral across the gap": ["HSE06", "HISS", "r²SCAN"]}, "lowest_held_charges_as_the_Fermi_level_rises_through_that_gap": {"bare": {"HSE06": ["+1", "0"], "HISS": ["+1", "0"], "TASK": ["0"], "r²SCAN": ["+1", "0"]}, "passivated": {"HSE06": ["0"], "HISS": ["0"], "r²SCAN": ["0"]}}, "charge_transition_levels_eV": {"bare": {"0/−1": {"HSE06": 1.73, "HISS": 2.1, "TASK": 1.83, "r²SCAN": 1.35}}, "passivated": "No deep level was found."}, "agreement_of_the_functionals": {"all_give_the_reaction_with_the_elements_one_sign": true, "all_give_one_effect_on_the_gap": true}, "bare_at_mid-gap_in_HSE06": [{"charge": "+1", "net_spin_moment_mu_B": 0, "atoms": [{"atom": "Si126", "bonds_angstrom": {"O208": 1.567, "O204": 1.585, "O172": 1.593, "O168": 1.815}, "bond_angles_degrees": [101.8, 105.2, 109.5, 112.2, 113.9, 114.4], "iao_charge": 1.84, "iao_charge_in_the_clean_stack": 1.58}], "new_bonds_angstrom": {"Si126–O168": 1.81}, "largest_move_of_a_host_atom_angstrom": {"within 5 Å": 1.83, "beyond": 0.72}, "included_correction_for_periodic_images_eV": 0.11}], "passivated_in_HSE06": [{"charge": "0", "net_spin_moment_mu_B": 0, "atoms": [{"atom": "B232", "bonds_angstrom": {"O208": 1.35, "O172": 1.36, "O204": 1.362}, "bond_angles_degrees": [117.8, 120.6, 121.5], "iao_charge": 0.73}], "new_bonds_angstrom": {"O172–B232": 1.36, "O204–B232": 1.36, "O208–B232": 1.35}, "largest_move_of_a_host_atom_angstrom": {"within 5 Å": 0.29, "beyond": 0.17}, "included_correction_for_periodic_images_eV": 0.0, "near_atoms_angstrom": {"B232": [0.0, 0.0, 0.0], "O208": [-1.35, -0.09, -0.03], "O172": [0.58, 0.52, 1.12], "O204": [0.75, -0.38, -1.07], "Si139": [0.33, -0.52, -2.63], "Si143": [1.99, 0.53, 1.86], "Si147": [-2.69, -0.94, 0.13], "O210": [-1.07, -1.3, -2.84], "O199": [2.8, -0.83, 1.56], "O194": [0.15, 0.94, -3.22], "O168": [1.23, -3.19, 0.53], "O203": [-2.55, -2.41, -0.52], "O169": [-2.94, -1.26, 1.7], "O212": [2.93, 1.77, 1.4], "O217": [-0.97, -3.07, 1.98], "O215": [-3.84, -0.09, -0.62], "O188": [1.8, 0.65, 3.46]}}], "charges_tried_and_not_held_with_the_passivant": {"r²SCAN": {"−2": "an electron lay in the stack's own empty states, wholly or in part"}}, "run_times": ["r²SCAN relaxation in our DFT code, 12 runs (230 to 231 atoms): 51 to 594 s each on 16 vCPUs (AMD EPYC, AMD EPYC 9R45, Intel Xeon).", "search of the defect's forms with the learned potential PET-MAD, 2 runs (230 atoms): 271 to 583 s each on 16 vCPUs (AMD EPYC).", "r²SCAN single point with a search for lower states in our DFT code, 5 runs (230 to 231 atoms): 155 to 1,405 s each on 16 vCPUs (AMD EPYC, Intel Xeon, Intel Xeon 6975P-C).", "r²SCAN rough single points on the proposed forms in our DFT code, 5 runs (230 atoms): 26 to 125 s each on 16 vCPUs (AMD EPYC, Intel Xeon).", "HSE06 relaxation in our DFT code, 2 runs (230 to 231 atoms): 279 to 532 s each on 16 vCPUs (AMD EPYC, Intel Xeon).", "HSE06 single point with a search for lower states in our DFT code, 4 runs (230 to 231 atoms): 31 to 43 s each on one H200.", "HSE06 relaxation in our DFT code, 3 runs (230 atoms): 14 to 30 s each on one H200.", "HISS single point with a search for lower states in our DFT code, 4 runs (230 to 231 atoms): 48 to 75 s each on one H200.", "TASK single point with a search for lower states in our DFT code, 4 runs (230 to 231 atoms): 124 to 415 s each on 16 vCPUs (AMD EPYC, Intel Xeon).", "HSE06 single point with a search for lower states in our DFT code (230 atoms): 707 s on 32 vCPUs (AMD EPYC).", "HISS single point with a search for lower states in our DFT code (230 atoms): 1,380 s on 32 vCPUs (Intel Xeon)."]}